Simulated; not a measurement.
{"formula": "TmMgGa", "space_group": "P-62m", "property": "Seebeck coefficient against doping and temperature", "of": {"carriers": "holes"}, "method": {"name": "Boltzmann equation at a constant relaxation time, on r²SCAN's bands with spin–orbit coupling", "program": "VASP 6.6.1 and BoltzTraP2 26.3.1", "known_error": "In our tests on six undoped semimetals at 300 K, it had the wrong sign in four, and missed the measured coefficients by 9 to 177 μV/K. In later tests with our DFT code on ScAs and WSi₂, whose bands overlap by over 1 eV, it had the right signs, and missed their small coefficients by up to 7 μV/K. Our only test on a doped crystal whose bands overlap by over 0.1 eV in r²SCAN was Cu₃SbSe₄, which is really a semiconductor, and there it missed measured coefficients by up to 340 μV/K."}, "notes": ["The bands are VASP's, with its own PAW files, since our DFT code can't give spin–orbit coupling with the PAW files that we made to hold 4f in the core. So their gap without the coupling can differ from the ground state's.", "Each mass is that of one parabolic band with as many holes and the same conductivity or Seebeck coefficient. Those are of the holes alone, and count the undoped crystal's own among them.", "The values without an axis are for grains of all orientations side by side.", "While one sign of carrier conducts, the coefficient depends on how the relaxation time changes with energy, and not on its length. The second set of values has scattering in proportion to the density of states, which in doped crystals missed measurements by more, nearly always falling short, and sometimes had the wrong sign. Among undoped semimetals it had the measured sign in CoSi, NbP, NbAs, TaAs and ScAs, but on r²SCAN's bands not in Fe₂VAl.", "Doping only moves the Fermi level in the static crystal's bands, which is crude at 10²¹ per cm³. Phonon drag and polarons are left out, and whether the crystal can be so doped or so heated isn't calculated.", "The remaining notes are on the crystal's structure and ground state.", "Tm is calculated as trivalent, with its 4f electrons held in the core, so their moment and levels are left out. Its PAW file is pslibrary's, regenerated with an added f projector that was set by agreement with VASP."], "caution": "Some of these results are doubtful; see the notes after them.", "values": {"net_doping_per_cm3": [1e+18, 1e+19, 1e+20, 1e+21], "seebeck_coefficient_microvolt_per_K": {"300 K": [-18, -18, -17, 20], "600 K": [-34, -34, -32, 29], "900 K": [-38, -38, -34, 27]}, "seebeck_coefficient_with_scattering_by_density_of_states_microvolt_per_K": {"300 K": [9, 8, 5, -14], "600 K": [11, 10, 7, -26], "900 K": [8, 7, 4, -26]}, "seebeck_coefficient_by_axis_microvolt_per_K": {"a": {"300 K": [-10, -10, -8, 6], "600 K": [-26, -26, -22, 16], "900 K": [-37, -37, -32, 20]}, "c": {"300 K": [-24, -24, -25, 36], "600 K": [-41, -41, -41, 43], "900 K": [-39, -39, -36, 35]}}, "conductivity_over_relaxation_time_1e18_per_ohm_m_s": {"300 K": [66, 66, 63, 56], "600 K": [67, 67, 64, 58], "900 K": [70, 69, 68, 64]}, "conductivity_over_relaxation_time_by_axis_1e18_per_ohm_m_s": {"a": {"300 K": [46, 46, 45, 44], "600 K": [48, 48, 47, 45], "900 K": [51, 51, 50, 48]}, "c": {"300 K": [110, 110, 99, 81], "600 K": [100, 100, 99, 86], "900 K": [110, 110, 100, 97]}}, "undoped_seebeck_coefficient_microvolt_per_K": {"300 K": -18, "600 K": -34, "900 K": -38}, "undoped_seebeck_coefficient_with_scattering_by_density_of_states_microvolt_per_K": {"300 K": 9, "600 K": 11, "900 K": 8}, "undoped_seebeck_coefficient_by_axis_microvolt_per_K": {"a": {"300 K": -10, "600 K": -26, "900 K": -37}, "c": {"300 K": -24, "600 K": -41, "900 K": -39}}, "undoped_conductivity_over_relaxation_time_1e18_per_ohm_m_s": {"300 K": 66, "600 K": 67, "900 K": 70}, "undoped_conductivity_over_relaxation_time_by_axis_1e18_per_ohm_m_s": {"a": {"300 K": 46, "600 K": 48, "900 K": 51}, "c": {"300 K": 110, "600 K": 100, "900 K": 110}}, "undoped_carriers_of_each_sign_per_cm3": {"300 K": 3.2e+20, "600 K": 3.7e+20, "900 K": 4.7e+20}, "fermi_level_below_the_valence_band_top_eV": {"300 K": [0.46, 0.46, 0.48, 0.7], "600 K": [0.48, 0.48, 0.49, 0.68], "900 K": [0.49, 0.49, 0.51, 0.66]}, "conductivity_mass_in_electron_masses": {"300 K": [0.36, 0.37, 0.38, 0.52], "600 K": [0.39, 0.39, 0.41, 0.54], "900 K": [0.44, 0.44, 0.45, 0.58]}, "seebeck_mass_in_electron_masses": {"300 K": [0.38, 0.38, 0.39, 0.86], "600 K": [0.44, 0.45, 0.47, 0.94], "900 K": [0.57, 0.57, 0.6, 0.99]}, "highest_power_factor_over_relaxation_time_1e10_W_per_m_K2_s": {"300 K": 2.3, "600 K": 5.0, "900 K": 4.8}, "doping_at_that_power_factor_per_cm3": {"300 K": 1e+21, "600 K": 1e+21, "900 K": 1e+21}, "seebeck_coefficient_at_that_power_factor_microvolt_per_K": {"300 K": 20, "600 K": 29, "900 K": 27}, "overlap_of_these_bands_eV": 0.75}, "structure": {"cell": {"a": 7.16, "c": 4.376}, "sites": [["Tm", "3f", 0.4279, 0, 0], ["Mg", "3g", 0.7565, 0, 0.5], ["Ga", "1a", 0, 0, 0], ["Ga", "2d", "1/3", "2/3", 0.5]], "relaxed_in": "r²SCAN", "starting_structure": "a measured one from the Crystallography Open Database"}, "ground_state": {"method": "r²SCAN", "program": "our DFT code", "energy_above_hull_meV_per_atom": 0, "magnetic_order_without_4f_moments": "none"}, "notes_on_the_results": {"notes": ["The undoped crystal's own electrons and holes change the coefficient by 10 μV/K or more up to 10²⁰ per cm³ at 300 K, up to 10²¹ at 600 K and up to 10²¹ at 900 K, and the second set's often at heavier doping and lower temperature too. Those values, of which some even have their sign reversed, hang on the overlap, and on giving electrons and holes the same relaxation time. r²SCAN can close a real gap. In our DFT code and without spin–orbit coupling, HSE06 gives these bands no gap.", "The bands have an overlap of 0.75 eV, against an overlap of 0.71 eV without spin–orbit coupling. A narrow gap or an overlap can change much with the method, and these results with it. The 4f electrons of Tm are held in the core. That leaves out their moments, which would scatter the carriers, and their levels, which may lie in the gap and trap them.", "Within 0.3 eV of their top, the valence bands have maxima at Γ (one valley) and at Γ (one valley, 0.03 eV lower).", "BoltzTraP2 interpolated the bands from 654 k-points that symmetry leaves distinct, and misses further points in and around the overlap by about 2 meV.", "If the real crystal has a gap, even HSE06 may leave it too narrow or closed, since the structure was relaxed without one, which can move the bonds that set it.", "The undoped values hang on the overlap, and the coefficient above all on the assumption that electrons and holes have the same relaxation time. At 300, 600 and 900 K the two sets disagree even in its sign, so the bands alone don't settle it.", "The highest power factor is sought among the dopings of 10¹⁷ to 10²¹ per cm³ that give the coefficient the carriers' own sign, and leave the Fermi level within 0.5 eV of the overlap. At 300, 600 and 900 K it is still rising at one of those limits. At 300, 600 and 900 K its coefficient is under 100 μV/K in size, so the carriers' own conduction of heat would leave a poor thermoelectric."]}, "run_times": {"this_property": ["VASP, r²SCAN single point, 2 runs (9 atoms): 1.7 min (45 k-points, light settings) and 6.6 min (324 k-points) on 4 vCPUs (AMD EPYC).", "VASP, r²SCAN single point with band energies (9 atoms, 324 k-points, bands at 78 k-points): 3.6 min on 16 vCPUs (AMD EPYC).", "VASP, r²SCAN+SOC single point with band energies, 4 runs (9 atoms, 360 k-points): from 27 min (bands at 30 k-points) to 67 min (bands at 247 k-points) on 16 vCPUs (Intel Xeon), summing to 3.7 h.", "BoltzTraP2, band interpolation and Boltzmann transport (9 atoms, 24 bands, 654 irreducible k-points): 38 s on 4 vCPUs (AMD EPYC).", "BoltzTraP2, band interpolation and search for valleys (9 atoms, 24 bands, 654 irreducible k-points): 27 s on 4 vCPUs (AMD EPYC).", "Together these used 61 vCPU-hours."]}}